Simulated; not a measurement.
{"formula": "CsCr5Se8", "space_group": "C2/m", "property": "electric field gradients and quadrupole couplings", "method": {"name": "r²SCAN", "program": "dft", "known_error": "In our tests on 74 crystals, none a known magnet or with a U, 83 quadrupole couplings lay typically 10% from the measured ones, but small ones can be far off, and in four salts with nearly degenerate d orbitals Fe's Mössbauer splittings were mostly 1.6 to 3 times too large."}, "notes": ["The gradients are for atoms at rest. Vzz is the tensor's principal value of largest size. A coupling is the size of eQVzz/h, for the isotope's tabulated quadrupole moment Q (Stone, IAEA, INDC(NDS)-0833, 2021). A site's number counts its element's sites in the structure's order.", "The gradients are those of the magnetic state, whose order, uneven filling of the orbitals or slight distortion can give a site a gradient or an asymmetry that the structure's symmetry forbids. Where it makes a site's atoms differ, the largest is given. An NQR line leaves out the hyperfine field of that order, which would split it.", "The remaining notes are on the crystal's structure and ground state.", "r²SCAN can choose the wrong magnetic order, or give one to a crystal that really has none."], "caution": "Some of these results are doubtful; see the notes after them.", "structure": {"cell": {"a": 19.04, "b": 3.693, "c": 9.236, "beta": 104.82}, "sites": [["Cs", "2a", 0, 0, 0], ["Cr", "2d", 0, 0.5, 0.5], ["Cr", "4i", 0.1596, 0, 0.4812], ["Cr", "4i", 0.2049, 0, 0.8342], ["Se", "4i", 0.0758, 0, 0.6515], ["Se", "4i", 0.2608, 0, 0.3422], ["Se", "4i", 0.3279, 0, 0.0123], ["Se", "4i", 0.4122, 0, 0.6656]], "relaxed_in": "r²SCAN", "starting_structure": "a calculated one from the Materials Project"}, "values": {"sites": {"Cs": {"Vzz_1e21_V_per_m2": 9.2, "asymmetry": 0.56, "isotope": "133Cs", "quadrupole_coupling_size_MHz": 0.763, "highest_NQR_line_MHz": 0.158}, "Cr1": {"Vzz_1e21_V_per_m2": -2.57, "asymmetry": 0.32, "Vzz_axis": "towards a neighbouring Se", "isotope": "53Cr", "quadrupole_coupling_size_MHz": 9.34, "highest_NQR_line_MHz": 4.75}, "Cr2": {"Vzz_1e21_V_per_m2": 0.43, "asymmetry": 0.84, "Vzz_axis": "at 57° to its shortest bond (to Se)", "isotope": "53Cr", "quadrupole_coupling_size_MHz": 1.55, "highest_NQR_line_MHz": 0.865}, "Cr3": {"Vzz_1e21_V_per_m2": -1.05, "asymmetry": 0.47, "Vzz_axis": "at 30° to its shortest bond (to Se)", "isotope": "53Cr", "quadrupole_coupling_size_MHz": 3.82, "highest_NQR_line_MHz": 1.98}, "Se1": {"Vzz_1e21_V_per_m2": 5.41, "asymmetry": 0.06}, "Se2": {"Vzz_1e21_V_per_m2": -5.65, "asymmetry": 0.27}, "Se3": {"Vzz_1e21_V_per_m2": -5.24, "asymmetry": 0.43}, "Se4": {"Vzz_1e21_V_per_m2": -5.31, "asymmetry": 0.97}}}, "ground_state": {"method": "r²SCAN", "program": "dft", "energy_above_hull_meV_per_atom": 0, "magnetic_order": "ferromagnetic", "kind_of_order_is_decided_in_this_method": false}, "notes_on_the_results": {"notes": ["By Löwdin's projections, Cr1's d orbitals hold 4.73 electrons, and dxy + dx²−y² − (dxz + dyz)/2 − dz² is −0.08, with z along the axis of Vzz; Cr2's d orbitals hold 4.74 electrons, and dxy + dx²−y² − (dxz + dyz)/2 − dz² is +0.01, with z along the axis of Vzz; Cr3's d orbitals hold 4.73 electrons, and dxy + dx²−y² − (dxz + dyz)/2 − dz² is −0.03, with z along the axis of Vzz. These counts move charge from anions to cations, so they compare only between sites with like neighbours, and to about 0.03 electron. A positive imbalance makes Vzz more positive, but uneven p orbitals, which aren't counted, often outweigh it.", "Where the asymmetry is near 1, Vzz's sign and axis say little.", "The remaining notes are on the crystal's structure and ground state.", "The magnetic order is undecided, since the lowest states are too close to rank with confidence.", "The gap depends on the order: in r²SCAN and on the same k-points, another state, with opposed spins and no net moment, has a gap that is 0.42 eV wider.", "Without a U, the gap in r²SCAN of a compound with moments on an open d shell can be several times too narrow."]}, "run_times": {"this_property": ["r²SCAN single point with electric field gradients (14 atoms, 150 k-points, spin-polarised): 36 s on 16 vCPUs (AMD EPYC).", "r²SCAN single point (14 atoms, 150 k-points, spin-polarised): 47 s on 16 vCPUs (AMD EPYC).", "Together these used 22 vCPU-minutes."]}}